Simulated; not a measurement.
{"film": "amorphous Ga–Zn oxide (Ga:Zn = 2:1)", "defect": "an oxygen vacancy", "method": "Plane-wave PAW DFT in our DFT code, at the one k-point (¼, ¼, ¼) and at the film's own fixed lattice. r²SCAN found the structures, with the middle of a smooth cutoff at 330 eV in the searches and then at 540 eV. HSE06, DD-PBE0 and HISS are single points at those structures, at 510 eV. DD-PBE0 has 1/ε∞ = 0.313 of exact exchange, by the film's calculated ε∞, and HISS is a double range-separated hybrid. An even number of electrons was relaxed without spin, and then tested for a lower magnetic state in r²SCAN, but in the hybrids only at saddles with a narrow gap. \"HSE06, relaxed\" is no single point, but has each structure converged again in HSE06. At each charge DFT relaxed starting structures about the site, and for a full shell that stayed there a learned potential proposed more. The lowest form at the site was taken, which needn't be the lowest in the cell. Where hops were searched, it then settled, step by step, into any lower minimum that it reaches with its electrons kept, either over less than 0.2 eV or, if that minimum is no hop away, by a way no higher than its lowest hop. Values are for the settled form unless they say otherwise. A vacancy lies at that O site of the perfect film which is left over when all O are matched to those by the least movement, so it can move while trapped electrons stay on some of the same metals. An ionised one often settles at another site, and its main level then includes that move. Annealing, which wasn't done, would let an ionised one find lower sites and the glass close up further about it, and so raise its levels. A formation energy has the Fermi level at the conduction edge, counts O from ½O₂ and H from ½H₂ at rest, and has Kumagai and Oba's correction for a charge's images. A level (q/q′) is the Fermi level at which those charges tie. Levels are counted from the same method's conduction edge in the perfect cell, with its atoms at rest, so a negative one is in the gap and a positive one in the band. A hop moves an O or H by over 1.5 Å to another site, or changes what an H is bonded to. It keeps any trapped electrons at every minimum and saddle on its way, and in r²SCAN has a barrier back of at least 0.15 eV. Its barrier is r²SCAN's highest saddle over the start, with no zero-point energy or correction for images. Where it has several, those within 0.1 eV of that one were tested too, and some lower ones, as where its prefactor is large. Its rate adds the waiting time over any of them that lengthens the wait by a quarter or more in some method. An untested one may still be the slowest. A rate is along that one way, and counts no time in any minimum but the start. A hop's end may fall further. A single hop may be undone, so these aren't the activation energies of diffusion. Rates are from harmonic transition-state theory with quantum modes and no thermal expansion, times Skodje and Truhlar's tunnelling factor for a parabolic barrier. A prefactor is one saddle's rate divided by exp(−barrier/kT), so it includes the zero-point energy, which the barrier leaves out. Every method's rate has r²SCAN's prefactor, in which any other mode within 15 cm⁻¹ of zero counts as 15. A site that has no such form, as one that traps nothing, has no value. A hop is a site's lowest of its sort in r²SCAN, even where the defect would sooner ionise. A site has no value where none of that sort was converged, and may have none where its search suggests a lower one, so those that have one needn't be typical. Nor has it one in a method in which the hop is shallow, with a filled level at its start or a counted saddle over the conduction edge or within 0.3 eV of it. Two sites of a cell that give the same values, as where they lead to one form, count once. Each quantity is over the sites that have it in all the methods shown, and a method that lacks over a fifth of its sites isn't shown. Sites are grouped by the metals about the vacant site, the hydroxyl's O or the hydride, and for a level about the O that was taken out.", "film's_making": "The film is modelled by 8 cubic, periodic and stoichiometric cells of 168 atoms, with no surface and no hydrogen of their own. A learned potential cooled each from a melt, at 10 K/ps from 1,900 to 700 K, at no pressure. r²SCAN relaxed the cells to zero pressure, though a cube keeps a shear stress of about 1 GPa, and aged them: it put a vacancy (neutral, and +2) or a proton at each O, or a hydride beside each metal atom, relaxed, undid that and relaxed again, and kept any form that was over 0.04 eV lower with no O–O or metal–metal bond. A wider search can still find lower ones. A sputtered or ALD film isn't made so, and its structure may differ.", "known_errors": {"levels": "At 34 sites r²SCAN's search was repeated with twice the effort and another seed. Of their 60 forms, 49 kept their energy within 0.05 eV. Seven came out lower, by up to 0.4 eV (about 30% of r²SCAN's gap), and four higher, by up to 0.75. Forms in five compositions were relaxed again in cells eight times as large, in r²SCAN at the lower cutoff and with no new search. Some bare vacancies then gave their electrons to the band, and fell by 0.4 to 1.5 eV (30% of r²SCAN's gap or more), so the small cell can hold forms that a film wouldn't. They were all three neutral ones whose filled level lay within 0.3 eV of the conduction edge, three of 13 from there to 0.7, and seven of nine at +1 within 0.6, but none of 13 deeper forms. With electrons kept at the defect, 39 levels moved by 0.05 eV (root mean square; 4% of that gap), and 81 formation energies by 0.06, but 20 others, in which more than five atoms move over 0.5 Å, by 0.18 (15%). At the same structures, 16 r²SCAN levels differed in VASP by 0.04 eV, and 40 formation energies by 0.07 (root mean squares; 3 and 5% of the gap). From each method's conduction edge, 29 levels lay on average 0.57 eV higher in r²SCAN than in the RPA with G₀W₀'s edge, and 0.40 higher in HSE06 (19 and 14% of G₀W₀'s gap). DD-PBE0's and HISS's differed from the RPA's by 2 and 5% of it (root mean squares), though their gaps are 17% wider. Where the ionised vacancy barely stays at its site, how far it settles depends on the search. ", "hops": "At 34 sites r²SCAN's search was repeated with twice the effort and another seed. Of their 50 lowest barriers, 37 stayed within 0.05 eV. The rest moved by a median of 24%, and three several-fold, mostly as the defect began in another form. At the full cutoff and with opposite finite differences, 12 hops' r²SCAN prefactors moved by 0.08 of a decade (root mean square; 20%), but the harmonic approximation itself wasn't tested. Converged again in cells eight times as large, in r²SCAN at the lower cutoff, 61 barriers moved by 0.10 eV (root mean square; 12% of their mean), and most where the defect rearranges the film widely. Nine more had saddles whose filled level lay over r²SCAN's conduction edge or within 0.3 eV of it, and at least four of those ionised. Even with their electrons kept at the defect, the nine fell by 25% on average (17% in HSE06 at those structures), and two by over 75%. At the same structures, 31 r²SCAN barriers differed in VASP by 0.05 eV (root mean square; 6%). Against the RPA at the same structures, 36 barriers of defects with H were on average 12% lower in r²SCAN, and 7 to 8% in HSE06 and DD-PBE0, while HISS's scattered by 12%. For 24 of bare vacancies, the root mean square difference was 5% in HSE06 and DD-PBE0, 10% in r²SCAN and 14% in HISS. "}, "lab_check": {"levels": "We found no measured thermodynamic level or formation energy of this defect in an amorphous film, so those and their trends with composition are unchecked. In crystalline ZnO, each method makes the vacancy deep, with no stable +1 charge, as is observed. Its filled level's depth there was 32% (1.0 eV) less than its absorption peak's energy in HSE06, which misses our bar of 0.8 eV, and 9 to 11% less in DD-PBE0 and HISS. With no bar set, 53 neutral vacancies' filled levels in amorphous InGaZnO₄ were compared with the mean optical depths of states in two sorts of transistor, which were put down to vacancies only by comparison with DFT. On average HSE06's were 17 and 31% too shallow, DD-PBE0's 36 and 13% too deep, and HISS's within 15%. HSE06's gap of amorphous InGaZnO₄ is 21% under measured ones, and DD-PBE0's and HISS's are 8 to 9% over.", "hops": "We found no measured barrier or rate that is known to be this defect's, so these values are unchecked. Models of films' anneals and transistors' drift that were built on like calculations have missed their tests against measurements."}, "density_g/cm³": 5.08, "sites": "32 in 8 cells, each chosen at random, apart from its cell's others", "of_which_are_in_a_lower_form_of_their_cell,_to_which_the_defect_led,_and_needn't_be_typical": 2, "mean_gap_eV": {"r²SCAN": 1.87, "HSE06": 3.09, "DD-PBE0": 4.44, "HISS": 4.04, "HSE06, relaxed": 3.12}, "sites_that_trap_no_further_electrons_in_r²SCAN,_which_alone_searched_them": 0, "other_sites_by_their_stable_charge_at_the_conduction_edge,_before_any_hop": {"r²SCAN": {"0": 23, "+2": 9}, "HSE06": {"0": 28, "+2": 4}, "DD-PBE0": {"0": 32}, "HISS": {"0": 32}, "HSE06, relaxed": {"0": 28, "+2": 4}}, "sites_whose_lowest_way_out_found_in_r²SCAN_is_to_ionise,_by_charge": {"0": 23}, "the level (+2/0) from the conduction edge, in eV": {"sites": 32, "mean": {"r²SCAN": -0.19, "HSE06": -0.46, "DD-PBE0": -0.99, "HISS": -0.79, "HSE06, relaxed": -0.48}, "standard_deviation": {"r²SCAN": 0.32, "HSE06": 0.33, "DD-PBE0": 0.33, "HISS": 0.35, "HSE06, relaxed": 0.33}, "least": {"r²SCAN": -0.73, "HSE06": -1.05, "DD-PBE0": -1.6, "HISS": -1.45, "HSE06, relaxed": -1.07}, "most": {"r²SCAN": 0.42, "HSE06": 0.18, "DD-PBE0": -0.36, "HISS": -0.04, "HSE06, relaxed": 0.16}, "HSE06's_mean_by_the_metals": {"Ga2Zn": "-0.45 at 18 sites", "Ga2Zn2": "-0.40 at 4 sites", "Ga3": "-0.54 at 9 sites"}}, "the level (+2/0) from the conduction edge once each charge has made the most downhill of its lowest few hops, if any, in eV": {"sites": 32, "mean": {"r²SCAN": -0.05, "HSE06": -0.31, "DD-PBE0": -0.84, "HISS": -0.62, "HSE06, relaxed": -0.33}, "standard_deviation": {"r²SCAN": 0.3, "HSE06": 0.32, "DD-PBE0": 0.33, "HISS": 0.35, "HSE06, relaxed": 0.32}, "least": {"r²SCAN": -0.73, "HSE06": -0.99, "DD-PBE0": -1.52, "HISS": -1.3, "HSE06, relaxed": -1.01}, "most": {"r²SCAN": 0.6, "HSE06": 0.42, "DD-PBE0": -0.05, "HISS": 0.24, "HSE06, relaxed": 0.39}, "HSE06's_mean_by_the_metals": {"Ga2Zn": "-0.37 at 18 sites", "Ga2Zn2": "-0.23 at 4 sites", "Ga3": "-0.28 at 9 sites"}}, "the level (+2/0) from the conduction edge with both charges at the chosen site, before any settling elsewhere, in eV": {"sites": 31, "mean": {"r²SCAN": -0.28, "HSE06": -0.55, "DD-PBE0": -1.08, "HISS": -0.89, "HSE06, relaxed": -0.57}, "standard_deviation": {"r²SCAN": 0.28, "HSE06": 0.29, "DD-PBE0": 0.3, "HISS": 0.31, "HSE06, relaxed": 0.29}, "least": {"r²SCAN": -0.89, "HSE06": -1.15, "DD-PBE0": -1.7, "HISS": -1.55, "HSE06, relaxed": -1.17}, "most": {"r²SCAN": 0.42, "HSE06": 0.18, "DD-PBE0": -0.36, "HISS": -0.2, "HSE06, relaxed": 0.16}, "HSE06's_mean_by_the_metals": {"Ga2Zn": "-0.56 at 17 sites", "Ga2Zn2": "-0.40 at 4 sites", "Ga3": "-0.63 at 9 sites"}}, "the formation energy at charge +2, in eV": {"sites": 32, "mean": {"r²SCAN": 4.37, "HSE06": 4.74, "DD-PBE0": 5.93, "HISS": 5.8, "HSE06, relaxed": 4.79}, "standard_deviation": {"r²SCAN": 0.73, "HSE06": 0.74, "DD-PBE0": 0.75, "HISS": 0.79, "HSE06, relaxed": 0.74}, "least": {"r²SCAN": 3.05, "HSE06": 3.4, "DD-PBE0": 4.54, "HISS": 4.23, "HSE06, relaxed": 3.44}, "most": {"r²SCAN": 5.82, "HSE06": 6.17, "DD-PBE0": 7.35, "HISS": 7.24, "HSE06, relaxed": 6.21}, "HSE06's_mean_by_the_metals": {"Ga2Zn": "4.65 at 18 sites", "Ga2Zn2": "4.62 at 4 sites", "Ga3": "5.04 at 8 sites"}}, "the formation energy at charge 0, in eV": {"sites": 32, "mean": {"r²SCAN": 3.99, "HSE06": 3.83, "DD-PBE0": 3.95, "HISS": 4.23, "HSE06, relaxed": 3.83}, "standard_deviation": {"r²SCAN": 0.32, "HSE06": 0.33, "DD-PBE0": 0.35, "HISS": 0.39, "HSE06, relaxed": 0.33}, "least": {"r²SCAN": 3.17, "HSE06": 2.94, "DD-PBE0": 3.01, "HISS": 3.2, "HSE06, relaxed": 2.96}, "most": {"r²SCAN": 4.63, "HSE06": 4.5, "DD-PBE0": 4.67, "HISS": 5.03, "HSE06, relaxed": 4.49}, "HSE06's_mean_by_the_metals": {"Ga2Zn": "3.73 at 17 sites", "Ga2Zn2": "3.81 at 4 sites", "Ga3": "4.00 at 10 sites"}}, "the trapped electrons' Kohn–Sham level, where it's the highest filled one, at charge 0, from the conduction edge, in eV": {"sites": 32, "mean": {"HSE06": -2.36, "DD-PBE0": -3.55, "HISS": -3.01, "HSE06, relaxed": -2.36}, "standard_deviation": {"DD-PBE0": 0.39, "HISS": 0.41, "HSE06, relaxed": 0.35}, "least": {"HSE06": -3.04, "DD-PBE0": -4.28, "HISS": -3.8, "HSE06, relaxed": -2.98}, "most": {"HSE06": -1.44, "DD-PBE0": -2.58, "HISS": -2.0, "HSE06, relaxed": -1.47}, "HSE06's_mean_by_the_metals": {"Ga2Zn": "-2.44 at 17 sites", "Ga2Zn2": "-2.28 at 4 sites", "Ga3": "-2.32 at 10 sites"}, "note": "It leaves out any site whose level is buried in the valence band in one of these methods, and so may be too shallow."}, "the barrier of the lowest hop found at charge +2 (the vacancy moves), in eV": {"sites": 30, "mean": {"r²SCAN": 0.71, "HSE06": 0.75, "DD-PBE0": 0.79, "HISS": 0.85, "HSE06, relaxed": 0.75}, "standard_deviation": {"r²SCAN": 0.52, "HSE06": 0.52, "DD-PBE0": 0.53, "HISS": 0.57, "HSE06, relaxed": 0.52}, "least": {"r²SCAN": 0.21, "HSE06": 0.23, "DD-PBE0": 0.24, "HISS": 0.23, "HSE06, relaxed": 0.23}, "most": {"r²SCAN": 2.9, "HSE06": 2.9, "DD-PBE0": 2.99, "HISS": 3.19, "HSE06, relaxed": 2.9}, "HSE06's_mean_by_the_metals": {"Ga2Zn": "0.86 at 16 sites", "Ga2Zn2": "0.58 at 4 sites", "Ga3": "0.66 at 8 sites"}}, "log10 of the rate per second of the lowest hop found at charge +2 (the vacancy moves), at 100 °C": {"sites": 30, "mean": {"r²SCAN": 3.6, "HSE06": 3.2, "DD-PBE0": 2.6, "HISS": 1.8, "HSE06, relaxed": 3.1}, "standard_deviation": {"r²SCAN": 6.9, "HSE06": 6.9, "DD-PBE0": 7.0, "HISS": 7.5, "HSE06, relaxed": 6.8}}, "log10 of the rate per second of the lowest hop found at charge +2 (the vacancy moves), at 250 °C": {"sites": 30, "mean": {"r²SCAN": 6.3, "HSE06": 6.0, "DD-PBE0": 5.6, "HISS": 5.1, "HSE06, relaxed": 6.0}, "standard_deviation": {"r²SCAN": 4.9, "HSE06": 4.9, "DD-PBE0": 5.0, "HISS": 5.3, "HSE06, relaxed": 4.8}}, "log10 of the rate per second of the lowest hop found at charge +2 (the vacancy moves), at 400 °C": {"sites": 30, "mean": {"r²SCAN": 7.8, "HSE06": 7.6, "DD-PBE0": 7.3, "HISS": 6.9, "HSE06, relaxed": 7.6}, "standard_deviation": {"r²SCAN": 3.8, "HSE06": 3.8, "DD-PBE0": 3.8, "HISS": 4.1, "HSE06, relaxed": 3.7}}, "the barrier of the lowest hop found at charge 0 (the vacancy moves), in eV": {"sites": 23, "mean": {"HSE06": 1.87, "DD-PBE0": 2.01, "HISS": 2.21, "HSE06, relaxed": 1.87}, "standard_deviation": {"HSE06": 0.62, "DD-PBE0": 0.68, "HISS": 0.74, "HSE06, relaxed": 0.62}, "least": {"HSE06": 0.42, "DD-PBE0": 0.39, "HSE06, relaxed": 0.43}, "most": {"HSE06": 2.91, "DD-PBE0": 3.08, "HISS": 3.37, "HSE06, relaxed": 2.9}, "HSE06's_mean_by_the_metals": {"Ga2Zn": "2.04 at 12 sites", "Ga2Zn2": "2.11 at 3 sites", "Ga3": "1.68 at 7 sites"}, "note": "In r²SCAN the defect would probably ionise first at 14 of them, and the hop is shallow at 2 of them, where a larger cell would probably lower its barrier."}, "log10 of the rate per second of the lowest hop found at charge 0 (the vacancy moves), at 100 °C": {"sites": 23, "mean": {"HSE06": -11.1, "DD-PBE0": -13.0, "HISS": -15.8, "HSE06, relaxed": -11.1}, "standard_deviation": {"HSE06": 7.8, "DD-PBE0": 8.4, "HISS": 9.1, "HSE06, relaxed": 7.8}}, "log10 of the rate per second of the lowest hop found at charge 0 (the vacancy moves), at 250 °C": {"sites": 23, "mean": {"HSE06": -3.9, "DD-PBE0": -5.3, "HISS": -7.3, "HSE06, relaxed": -3.9}, "standard_deviation": {"HSE06": 5.4, "DD-PBE0": 5.8, "HISS": 6.3, "HSE06, relaxed": 5.4}}, "log10 of the rate per second of the lowest hop found at charge 0 (the vacancy moves), at 400 °C": {"sites": 23, "mean": {"HSE06": 0.0, "DD-PBE0": -1.1, "HISS": -2.6, "HSE06, relaxed": 0.0}, "standard_deviation": {"HSE06": 4.1, "DD-PBE0": 4.4, "HISS": 4.8, "HSE06, relaxed": 4.1}}}